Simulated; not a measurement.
{"formula": "Cs4Y3NpTe8", "space_group": "R-3m", "property": "electric field gradients and quadrupole couplings", "method": {"name": "r²SCAN+rVV10", "program": "dft", "known_error": "In our tests on 74 crystals, none a known magnet or with a U, 83 quadrupole couplings lay typically 10% from the measured ones, but small ones can be far off, and in four salts with nearly degenerate d orbitals Fe's Mössbauer splittings were mostly 1.6 to 3 times too large."}, "notes": ["The gradients are for atoms at rest. Vzz is the tensor's principal value of largest size. A coupling is the size of eQVzz/h, for the isotope's tabulated quadrupole moment Q (Stone, IAEA, INDC(NDS)-0833, 2021). A site's number counts its element's sites in the structure's order.", "Spin–orbit coupling is left out, which can move the gradients at and beside Np and Te. In our tests it moved some heavy elements' by next to nothing, and Bi's in Bi₂Se₃ by over half.", "The remaining notes are on the crystal's structure and ground state.", "A partly filled 5f shell has several states in r²SCAN, and a calculation can end in one that is up to 0.1 eV per atom above the lowest, with another gap and another ranking of the magnetic orders.", "The ground state's moments on neptunium are the spins alone, without the orbital moments that spin–orbit coupling brings. The real moments on neptunium, and their order, may be quite different, or they may vanish.", "The ground state's two gaps alone don't show whether spin–orbit coupling has inverted the bands.", "With moments on an open 5f shell, the gap in r²SCAN+rVV10 was typically one to two thirds of HSE06's in our tests, both without spin–orbit coupling, which may narrow them.", "With spin–orbit coupling a gap in r²SCAN+rVV10 is usually too narrow, unless the bands are inverted, so it needn't be nearer the real one than the gap without.", "r²SCAN+rVV10 can choose the wrong magnetic order, or give one to a crystal that really has none."], "caution": "Some of these results are doubtful; see the notes after them.", "values": {"sites": {"Cs1": {"Vzz_1e21_V_per_m2": -10.3, "asymmetry": 0.06, "Vzz_axis": "along c", "isotope": "133Cs", "quadrupole_coupling_size_MHz": 0.855, "highest_NQR_line_MHz": 0.183}, "Cs2": {"Vzz_1e21_V_per_m2": -9.66, "asymmetry": 0.06, "Vzz_axis": "along c", "isotope": "133Cs", "quadrupole_coupling_size_MHz": 0.801, "highest_NQR_line_MHz": 0.172}, "Y": {"Vzz_1e21_V_per_m2": -1.41, "asymmetry": 0.86}, "Np": {"Vzz_1e21_V_per_m2": null}, "Te1": {"Vzz_1e21_V_per_m2": -2.22, "asymmetry": 0.93}, "Te2": {"Vzz_1e21_V_per_m2": -4.72, "asymmetry": 0.57}}}, "structure": {"cell": {"a": 9.103, "c": 26.387}, "sites": [["Cs", "3a", 0, 0, 0], ["Cs", "9e", 0.5, 0, 0], ["Y", "9d", 0.5, 0, 0.5], ["Np", "3b", 0, 0, 0.5], ["Te", "6c", 0, 0, 0.2304], ["Te", "18h", 0.1643, 0.8357, 0.1025]], "relaxed_in": "r²SCAN+rVV10", "starting_structure": "a calculated one from the Alexandria database"}, "ground_state": {"method": "r²SCAN+rVV10", "program": "dft", "energy_above_hull_meV_per_atom": 0, "magnetic_order": "ferromagnetic", "kind_of_order_is_decided_in_this_method": false}, "notes_on_the_results": {"notes": ["In 10²¹ V/m², Vzz comes out as −6.58 (asymmetry 0.74) at Np. That isn't given as a value, since the f shell may be partly filled, and this calculation can't be relied on for which of its orbitals are filled.", "The gradients are those of the magnetic state, whose order, uneven filling of the orbitals or slight distortion can give a site a gradient or an asymmetry that the structure's symmetry forbids. Where it makes a site's atoms differ, the largest is given. Vzz runs from −1.41 to −1.07 at Y and from −4.72 to −3.29 at Te2. An NQR line leaves out the hyperfine field of that order, which would split it.", "Where the asymmetry is near 1, Vzz's sign and axis say little.", "The remaining notes are on the crystal's structure and ground state.", "The magnetic order is undecided, since the orders that were compared may have ended in different structures or states.", "Its orbitals stay ordered only under a strain of 1.5%, more than they cause, so that was kept, and its energy is a little above its minimum.", "A distortion to a lower symmetry strains the crystal by up to 1.1%, which is averaged out in the structure that is given."]}, "run_times": {"this_property": ["r²SCAN+rVV10 single point with electric field gradients (16 atoms, 64 k-points, spin-polarised): 5.1 min on 16 vCPUs (Intel Xeon)."]}}